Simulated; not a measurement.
{"material": "amorphous Hf₄₆Al₂₉Sc₁₃Si₁₂ oxide", "family": "amorphous high-κ oxides", "design": {"base": "Hf", "second": "Al", "second_percent": 29, "third": "Sc", "third_percent": 13, "fourth": "Si", "fourth_percent": 12, "nitrogen": 0}, "nominal_atomic_percent": {"Al": 10.39, "Hf": 16.49, "O": 64.16, "Sc": 4.66, "Si": 4.3}, "method": "One cell of this glass, which learned potentials quenched from the melt and DFT then relaxed. One cell's values scatter about the glass's. Springs kept the hot anions from pairing. So fast a quench leaves more disorder than a real glass has, and the composition may really crystallise or unmix. VASP then calculated the cells in r²SCAN+rVV10 at one k-point, without spin. A cell counts as relaxed if no force is over 0.15 eV/Å. A learned potential proposes how the ions follow a strain or a field, and directions in which it slides are pinned. That can leave one cell's modulus a fifth too high. The moduli are Voigt's averages, an upper bound. Neighbours are counted within 1.32 times the cation's usual distance to its three nearest anions, and their means are over the cations. The mean bond length averages each kind of bond's median. The formation energy is from the elements' crystals and molecules, whose runs had their own cutoff and k-meshes, with no correction. The electrons' responses are plain r²SCAN's. The spectrum is of independent electrons on a finer mesh, with the empty bands raised by HSE06's shift. Tauc's line is fitted where α is 30,000 to 200,000 per cm, and no gap is given where it ends well below the cells' lowest transitions. The index is at 633 nm, from ε∞ in a finite field, with that spectrum's dispersion.", "check_against_measurements": {"summary": "Against measurements on dense films and bulk glasses of oxides and oxynitrides, this method's mean error, and its root-mean-square error in a change, were: density 1% low and 5% (45 cases); Young's modulus 18% low and 21% (29 cases); index 1% high and 3% (34 cases); dielectric constant κ 3% low and 37% (76 cases); Tauc gap 13% low and 23% (31 cases, and 1 with no value). Over amorphous materials of all sorts, they were 1% high and 2% for 50 bond lengths, and 1% high and 13% for 53 coordination numbers. No formation energy or thermal conductivity was compared.", "properties": {"density": {"bar": "met", "least_change_taken_as_resolved": "12%"}, "Young's modulus": {"bar": "missed, with an error in a change of 21% (23% among films), against a bar of 11% and 64% for predicting no change", "least_change_taken_as_resolved": "26%"}, "refractive index": {"bar": "missed, with an error in a change of 4.1% among films, against a bar of 3.5% and 19% for predicting no change", "least_change_taken_as_resolved": "7%"}, "dielectric constant κ": {"bar": "missed, with an error in a change of 37% (45% among films), against a bar of 15% and 90% for predicting no change", "least_change_taken_as_resolved": "57%"}, "Tauc gap": {"bar": "missed, with an error in a change of 23%, against a bar of 9% and 39% for predicting no change", "least_change_taken_as_resolved": "26%"}, "mean bond length": {"bar": "missed, with an error in a change of 2.7% among films, against a bar of 2% and 22% for predicting no change", "least_change_taken_as_resolved": "4%"}, "mean coordination number": {"bar": "missed, with an error in a change of 13% (15% among films), against a bar of 10% and 69% for predicting no change", "least_change_taken_as_resolved": "17%"}}}, "atoms_in_the_cell": {"Al": 10, "Hf": 16, "O": 63, "Sc": 4, "Si": 5}, "density_g_per_cm3": 6.143, "youngs_modulus_gpa": 133.74, "mean_coordination": 5.371, "mean_bond_length_angstrom": 1.988, "formation_energy_ev_per_atom": -3.458, "static_dielectric_constant": 12.482, "refractive_index": 1.885, "tauc_gap_ev": 5.521, "bulk_modulus_gpa": 119.014, "shear_modulus_gpa": 50.941, "electronic_dielectric_constant": 3.47, "hse06_gap_between_levels_at_gamma_ev": 5.135, "failures": [], "structure_from_the_learned_potential": {"cubic_cell_side_angstrom": 10.648, "positions_angstrom": {"Al": [[1.515, 4.515, 6.516], [6.926, 1.033, 7.153], [1.323, 3.257, 1.866], [3.664, 9.913, 5.133], [6.963, 1.455, 1.673], [2.017, 9.601, 7.232], [3.028, 4.963, 3.636], [10.32, 1.162, 3.347], [6.985, 5.959, 7.437], [9.25, 5.132, 5.228]], "Hf": [[8.838, 9.161, 1.855], [8.648, 3.96, 1.872], [8.621, 6.699, 10.054], [7.044, 8.563, 5.549], [3.169, 9.703, 10.384], [3.799, 1.069, 1.975], [8.677, 1.145, 9.736], [3.051, 4.758, 9.978], [3.855, 1.359, 8.409], [9.828, 8.964, 8.056], [10.26, 1.43, 6.34], [1.545, 9.186, 2.439], [6.103, 9.175, 8.686], [0.666, 6.455, 1.408], [2.614, 2.061, 5.074], [1.572, 7.309, 5.197]], "O": [[4.158, 10.075, 8.528], [2.522, 7.88, 1.061], [5.242, 9.295, 4.438], [10.498, 8.258, 1.081], [3.266, 6.55, 4.338], [0.85, 8.152, 6.892], [1.969, 1.592, 8.828], [3.767, 9.635, 2.231], [0.958, 2.805, 6.55], [8.761, 5.32, 3.495], [8.721, 8.987, 6.446], [8.629, 1.346, 7.545], [4.641, 4.379, 3.365], [5.378, 2.518, 1.631], [5.897, 0.09, 2.274], [2.004, 0.102, 1.159], [6.26, 10.065, 6.767], [5.551, 7.808, 2.254], [7.394, 5.582, 9.084], [8.942, 3.352, 5.344], [1.432, 5.937, 10.346], [10.149, 2.553, 9.399], [0.872, 1.221, 4.588], [3.681, 6.516, 9.403], [10.412, 10.22, 2.694], [8.152, 0.205, 1.072], [7.901, 2.598, 0.551], [1.913, 9.001, 8.969], [6.708, 1.798, 5.534], [4.03, 0.947, 10.524], [7.933, 8.352, 9.105], [6.918, 0.302, 9.081], [4.249, 3.588, 8.933], [1.552, 4.216, 8.461], [8.267, 6.036, 6.314], [3.84, 0.8, 4.107], [7.902, 8.595, 3.592], [9.033, 0.989, 4.586], [9.796, 10.252, 9.59], [1.756, 4.92, 2.35], [5.884, 2.253, 7.91], [6.068, 7.537, 7.27], [3.355, 8.484, 6.32], [0.794, 7.347, 3.299], [2.963, 0.363, 6.483], [7.944, 7.46, 1.169], [10.356, 2.679, 2.348], [0.295, 5.554, 5.609], [2.123, 9.259, 4.357], [6.167, 6.834, 4.795], [6.758, 4.874, 1.837], [9.673, 5.329, 0.811], [2.547, 2.434, 2.765], [10.236, 7.136, 8.918], [1.688, 3.232, 0.146], [4.346, 4.969, 0.902], [7.623, 2.471, 3.092], [3.837, 2.777, 6.654], [5.563, 4.938, 6.922], [0.423, 10.521, 7.177], [5.001, 8.716, 10.403], [2.391, 4.056, 4.955], [2.509, 6.022, 6.837]], "Sc": [[7.152, 6.666, 3.055], [1.652, 6.994, 8.565], [4.39, 7.116, 0.686], [4.45, 6.72, 6.034]], "Si": [[7.944, 2.237, 4.679], [1.046, 2.842, 9.278], [5.267, 9.308, 2.805], [5.007, 3.548, 7.472], [5.314, 4.124, 1.946]]}}, "structure_relaxed_by_dft": {"cubic_cell_side_angstrom": 10.638, "positions_angstrom": {"Al": [[1.517, 4.507, 6.508], [6.922, 1.023, 7.152], [1.326, 3.256, 1.866], [3.669, 9.906, 5.134], [6.952, 1.465, 1.677], [2.035, 9.589, 7.243], [3.029, 4.96, 3.63], [10.307, 1.159, 3.347], [6.98, 5.959, 7.428], [9.242, 5.123, 5.221]], "Hf": [[8.83, 9.156, 1.848], [8.647, 3.963, 1.863], [8.61, 6.695, 10.04], [7.041, 8.562, 5.539], [3.156, 9.694, 10.379], [3.801, 1.069, 1.975], [8.656, 1.155, 9.729], [3.051, 4.744, 9.973], [3.882, 1.351, 8.406], [9.824, 8.965, 8.054], [10.259, 1.415, 6.333], [1.54, 9.179, 2.449], [6.085, 9.162, 8.677], [0.673, 6.456, 1.4], [2.617, 2.062, 5.064], [1.57, 7.304, 5.194]], "O": [[4.129, 10.039, 8.515], [2.509, 7.87, 1.055], [5.236, 9.282, 4.431], [10.487, 8.25, 1.084], [3.264, 6.55, 4.323], [0.852, 8.147, 6.891], [1.996, 1.589, 8.827], [3.76, 9.62, 2.212], [0.963, 2.793, 6.553], [8.761, 5.312, 3.49], [8.718, 9.009, 6.436], [8.624, 1.332, 7.537], [4.648, 4.377, 3.378], [5.374, 2.52, 1.629], [5.882, 0.096, 2.271], [2.001, 0.113, 1.165], [6.24, 10.058, 6.758], [5.534, 7.792, 2.253], [7.373, 5.575, 9.078], [8.937, 3.348, 5.346], [1.43, 5.922, 10.329], [10.145, 2.538, 9.373], [0.867, 1.221, 4.586], [3.678, 6.506, 9.396], [10.401, 10.206, 2.7], [8.14, 0.218, 1.077], [7.89, 2.605, 0.545], [1.894, 8.984, 8.976], [6.697, 1.798, 5.538], [4.046, 0.936, 10.511], [7.92, 8.346, 9.092], [6.9, 0.299, 9.071], [4.248, 3.591, 8.914], [1.559, 4.211, 8.443], [8.256, 6.043, 6.296], [3.833, 0.786, 4.096], [7.898, 8.592, 3.59], [9.017, 0.984, 4.58], [9.769, 10.241, 9.605], [1.752, 4.92, 2.348], [5.884, 2.249, 7.905], [6.064, 7.534, 7.263], [3.352, 8.474, 6.32], [0.79, 7.346, 3.3], [2.969, 0.366, 6.475], [7.928, 7.463, 1.164], [10.348, 2.676, 2.35], [0.291, 5.546, 5.61], [2.127, 9.251, 4.358], [6.157, 6.834, 4.782], [6.756, 4.871, 1.83], [9.661, 5.339, 0.8], [2.562, 2.449, 2.766], [10.222, 7.13, 8.913], [1.679, 3.232, 0.146], [4.333, 4.961, 0.912], [7.614, 2.482, 3.09], [3.84, 2.775, 6.636], [5.564, 4.94, 6.908], [0.44, 10.511, 7.192], [4.996, 8.698, 10.392], [2.39, 4.058, 4.952], [2.512, 6.019, 6.82]], "Sc": [[7.147, 6.66, 3.05], [1.645, 6.975, 8.558], [4.377, 7.106, 0.686], [4.445, 6.714, 6.024]], "Si": [[7.932, 2.238, 4.677], [1.053, 2.833, 9.259], [5.259, 9.296, 2.797], [5.008, 3.547, 7.455], [5.311, 4.125, 1.952]]}}, "run_times": ["melt and quench on the learned potential PET-MAD-S 1.6 (with VASP's single points, to correct its pressure), 6 runs (98 to 103 atoms): 6,088 to 6,883 s each on 4 vCPUs (AMD EPYC).", "r²SCAN+rVV10 relaxation in VASP, 6 runs (98 to 103 atoms): 338 to 1,543 s each on 16 vCPUs (AMD EPYC, Intel Xeon).", "r²SCAN response to a field in VASP, 4 runs (98 to 103 atoms): 1,117 to 2,321 s each on 16 vCPUs (AMD EPYC, Intel Xeon).", "r²SCAN+rVV10 force constants in VASP, 4 runs (98 to 103 atoms): 706 to 1,194 s each on 16 vCPUs (AMD EPYC, Intel Xeon).", "r²SCAN+rVV10 elastic constants in VASP, 6 runs (98 to 103 atoms): 1,019 to 1,922 s each on 16 vCPUs (AMD EPYC, Intel Xeon).", "HSE06 levels in VASP, 4 runs (98 to 103 atoms): 182 to 231 s each on 16 vCPUs (AMD EPYC).", "r²SCAN optical spectrum in VASP, 4 runs (98 to 103 atoms): 528 to 851 s each on 16 vCPUs (AMD EPYC, Intel Xeon)."]}